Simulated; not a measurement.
{"formula": "Ba5In2", "space_group": "Ibam", "property": "plasma frequency and Fermi velocity", "method": {"name": "r²SCAN", "program": "The DFT code and BoltzTraP2 26.3.1", "known_error": "In our tests on 28 metals, its plasma frequencies missed the measured ones by 13% in the median and were mostly too high, most of all in the magnets Fe and FeSn, at 1.7 and 2.6 times the measured."}, "notes": ["BoltzTraP2 interpolated the bands from 1173 irreducible k-points. The sums over the Fermi surface are at 300 K, without spin–orbit coupling. The plasma frequency is Drude's, unscreened. All electrons are taken to have one mean free path λ, which isn't calculated. Correlations that make electrons heavier are left out.", "These are the figures of the magnetic order that is given, and can change much with that order."], "caution": "Some of these results are doubtful; see the notes after them.", "values": {"plasma_frequency_eV": 0.61, "rms_fermi_velocity_1e5_m_per_s": 1.66, "resistivity_times_mean_free_path_1e-16_ohm_m2": 246, "lowest_plasma_frequency_eV": 0.54, "highest_plasma_frequency_eV": 0.69, "resistivity_times_mean_free_path_along_best_axis_1e-16_ohm_m2": 208, "resistivity_times_mean_free_path_along_worst_axis_1e-16_ohm_m2": 297, "spin_polarisation_of_current_percent": 93}, "structure": {"cell": {"a": 8.815, "b": 17.822, "c": 8.202}, "sites": [["Ba", "4a", 0, 0, 0.25], ["Ba", "8g", 0, 0.2331, 0.25], ["Ba", "8j", 0.1468, 0.4185, 0], ["In", "8j", 0.2445, 0.6216, 0]], "relaxed_in": "r²SCAN", "starting_structure": "a calculated one from the Alexandria database"}, "ground_state": {"method": "r²SCAN", "program": "dft", "energy_above_hull_meV_per_atom": 8, "magnetic_order": "ferrimagnetic", "kind_of_order_is_decided_in_this_method": false}, "notes_on_the_results": {"notes": ["The plasma frequency is 0.69 eV along a, 0.58 along c and 0.54 along b, with a root mean square of 0.61.", "The resistivity times λ is 208 × 10⁻¹⁶ Ω m² along a, 248 along c and 297 along b, with a harmonic mean of 246.", "The mean plasma frequency is 0.60 eV for the spin of the positive moments and 0.12 eV for the spin of the negative moments, which add in squares. In these sums the two spins have 0.22 and 0.02 states per eV and atom, with root-mean-square velocities of 1.68 and 1.22 × 10⁵ m/s. With one relaxation time, the current's spin polarisation is 93%, in favour of the spin of the positive moments.", "In this method it has few carriers, whose number rests on a slight overlap of the bands, so these figures are only rough.", "The remaining notes are on the crystal's structure and ground state.", "The magnetic order is undecided, since the lowest states are too close to rank with confidence. DFT often gives a metal weak moments that the real one lacks, so this one's may not be real."]}, "run_times": {"this_property": ["r²SCAN single point with band energies, 10 runs (14 atoms, 128 k-points, spin-polarised): from 48 s (bands at 30 k-points) to 3.1 min (bands at 587 k-points) on 16 vCPUs (AMD EPYC), summing to 18 min.", "BoltzTraP2, band interpolation and Boltzmann transport, 5 runs (14 atoms): from 3 s (22 bands, 30 irreducible k-points) to 11 s (23 bands, 1,173 irreducible k-points) on 4 vCPUs, summing to 24 s.", "Together these used 4.9 vCPU-hours."]}}